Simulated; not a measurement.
{"step": "Mo(N(CH3)2)4* + H* → Mo(N(CH3)2)3* + HN(CH3)2*", "covered_by": "H*, 18 in the cell, or 10.8 a nm²", "face": "Mo(321)", "about": "Part of a network of reactions for the thermal atomic layer deposition of Mo on itself. The slab was cut from the crystal at rev-vdW-DF2's lattice (a = 3.149 Å), and is 8.2 Å thick, with its lowest 45% of atoms held. It has narrow (110) terraces, between close-packed steps. In rev-vdW-DF2's tests of this slab with Cl, CO and an adatom, a finer k-mesh than the energies' moved an energy of adsorption by up to 0.02 eV (0.9%), a wider cell (where the site was the same) by 0.010 eV (0.5%), and more held layers by 0.007 eV (0.4%), where the percentages are of those energies' mean size.", "method": "Plane-wave PAW DFT in our DFT code. rev-vdW-DF2 made the structures and vibrations, from starts that learned potentials proposed, and r²SCAN+rVV10, optB88-vdW and RPBE are single points on those structures. optB88-vdW is close kin to rev-vdW-DF2, so their agreement shows little. RPBE has no dispersion, so it binds large fragments too weakly, to the slab and to each other. A star marks what is adsorbed. Energies are electronic, with no zero-point energy unless they say so. PET-MAD ran with D3 dispersion. The slab is Mo99, with its lowest 45 atoms held, in a cell of 1.67 nm² by 27.5 Å, with a dipole correction. Its k-mesh is 2×2 shifted for structures and 2×2 shifted for energies, which are extrapolated from a Gaussian smearing of 0.2 eV. Each energy had a search for lower electronic states. rev-vdW-DF2's also tested for a magnet, and the other methods have spin only where it found one. In a bond or a structure the slab's atoms are marked (s) and the layer's (l), and z is from the slab's highest atom under the layer alone. Atoms count as bonded within 1.22 times the sum of their covalent radii plus 0.1 Å, and hollows of different stacking aren't told apart. Wavenumbers are with the slab held still, so by the reduced mass the stretch of a bond to one of its atoms is too low, by up to about half where that atom is much the lighter. The layer is held still too, so the stretch of a heavy atom's bond to one of its light atoms can be several times too low. The layer's copies are spectators, and whatever the equation names is added to them. Every structure has that same count, which stay whole on the slab but are arranged anew, and its energy is taken against the layer alone, as its own search arranged it, which needn't be the lowest way. What is added can squeeze the spectators into the rest of a small cell, which can cost more than on a wide face at this coverage. Only a metal atom that is added, bare or in a complex, may bond to spectators, and not if one of its ligands is their like. Any other bond to one counts as another species, and so as another step. Whether such a layer would form, or last at a process's temperature, isn't tested here. Each reactant and product is at its lowest found, in a cell of its own with the whole layer. But Mo(N(CH3)2)4* was sought by landing the free molecule, so a lower form may lie behind a barrier. A path may pass through such a form, and the values still count from the given one.", "the_layer_alone_in_rev-vdW-DF2": {"copies_by_their_bonds": {"H to 2 Mo": 9, "H to 3 Mo": 9}}, "search": "The learned potential PET-MAD began 18 scans and 40 guesses with the bonds half made, tried tops in 64 further arrangements of the spectators, and refined the lowest. DFT tried 2 of its lowest paths, and a lower one may exist. Moves between sites, of the spectators too, are taken to be faster than the step.", "known_errors": ["Against 15 barriers of small molecules on Ru, Rh, Ir and NiAl, derived from measurements (three are those of functionals that match molecular beams, one of them RPBE), the mean absolute error was 0.41 eV (46% of the mean size) in rev-vdW-DF2, 0.50 (55%) in r²SCAN+rVV10, 0.35 (39%) in optB88-vdW and 0.16 (18%) in RPBE. On average rev-vdW-DF2 put the 7 from the gas 0.56 eV (77%) too low, the 5 splittings on the surface 0.29 eV (31%) too low and the 3 recombinations 0.28 eV (22%) too high. In rev-vdW-DF2, 29 differences between them of over 0.2 eV (0.87 on average) were 58% off, and 86% had the right sign. So rev-vdW-DF2 missed our pass mark (0.2 eV and 25%, with differences under 50% off and 85% right in sign). RPBE met it. Trends between faces are barely tested. No measured case had a halogen, a precursor or a large ligand, or was on Mo or a silicide.", "In all 26 whole reactions that were checked against tabulated enthalpies (of metal halides, carbonyls and RuO₄), all four methods put the way from the gaseous precursor to the film too far uphill, by a mean 1.6 to 1.9 eV a molecule (47% to 57% of the mean size). Their spread doesn't show this error, and how it's shared among the steps is unknown.", "That check is of clean faces. Among spectators only two values were checked, water's binding among O on Ru and CO's barrier to burning among O on Rh (with 0.44 of a layer, against the measured 0.5), and the mean absolute error was 0.18 eV (20% of the mean size) in rev-vdW-DF2, 0.33 (37%) in r²SCAN+rVV10, 0.18 (21%) in optB88-vdW and 0.27 (30%) in RPBE. These are too few for a pass.", "A lower arrangement may exist. A fragment that is no step's reactant has seldom had such a start.", "Of 161 random states and tops on covered faces, a search twice as long from another seed found one lower by over 0.1 eV for 29 (18%), by 1.12 eV at most, and only a higher one for 25. It found one for 1 of the 2 that had none.", "In 14 random cases with no spin in the narrower cells, VASP's r²SCAN+rVV10 gave the saddles' heights over their two ends within 0.008 eV of this program's on average (1.0% of their mean size), and 0.04 eV at worst."], "outcome": "On the lowest proposed path DFT couldn't converge this step's saddle, so the barrier is only an estimate, which may be too high or too low. The top is no stationary point: DFT relaxed it with its reacting coordinates held where PET-MAD's path was highest, and with springs on any other bond within the adsorbate that was about to part. ", "in_rev-vdW-DF2": {"apart": {"Mo(N(CH3)2)4*": "Mo to 3 Mo; N to 1 Mo (×3)", "H*": "H to 2 Mo"}, "at_the_top": {"bonds_to_the_slab_Å": {"Mo1–Mo(s)": [2.53, 2.69, 2.89], "N6–Mo(s)": [2.16], "N24–Mo(s)": [2.21], "N33–Mo(s)": [2.17], "H38–Mo(s)": [1.93, 2.03]}, "own_bonds_Å": {"Mo1–N6": 2.15, "C2–N6": 1.47, "N6–C7": 1.47, "Mo1–C11": 2.69, "Mo1–N15": 1.97, "C11–N15": 1.46, "N15–C16": 1.44, "C20–N24": 1.44, "N24–C25": 1.46, "Mo1–N33": 2.13, "C29–N33": 1.48, "N33–C34": 1.47}, "bader_charge_e": -0.77, "bader_charges_e": {"Mo1": 1.06, "C2": 0.3, "N6": -1.09, "C7": 0.29, "C11": 0.31, "N15": -1.07, "C16": 0.34, "C20": 0.32, "N24": -1.0, "C25": 0.28, "C29": 0.3, "N33": -1.11, "C34": 0.28}, "work_function_eV": {"the_layer_alone": 5.09, "with_it": 3.5}, "wavenumbers_cm-1": "936i 46 59 73 80 98 98 113 120 129 133 146 152 163 169 174 191 204 212 219 234 253 255 268 271 279 288 291 299 304 321 329 348 417 423 439 497 507 510 521 563 889 899 902 912 998 1002 1014 1024 1040 1048 1056 1061 1077 1089 1098 1103 1113 1114 1127 1148 1180 1189 1197 1222 1278 1338 1373 1377 1377 1380 1383 1387 1398 1398 1402 1406 1412 1414 1417 1417 1420 1426 1427 1432 1436 1441 1445 1452 1455 2517 2814 2826 2827 2834 2856 2867 2872 2881 2884 2887 2893 2895 2908 2920 2928 2931 2941 3025 3028 3033 3041 3047 3106", "to_the_nearest_spectators_Å": ["H17–H(l) 2.05", "H21–H(l) 2.07", "H17–H(l) 2.09"]}}, "notes": ["Some of the clean face's values are from a cell of another width.", "The clean face's top is no saddle."], "doubts": ["Some of these results are doubtful; see the notes after them."], "notes_on_the_results": {"doubts": ["In rev-vdW-DF2 1 of 4 starts of Mo(N(CH3)2)4* on the clean face didn't stay as they were. The lowest of those became Mo(N(CH3)2)2* + 2 N(CH3)2*, 1.67 eV below the given state, which may be short-lived."]}, "run_times": ["a search for a fragment's layers with the learned potential PET-MAD (139 atoms): 1,909 s on 16 vCPUs (AMD EPYC).", "anneals by molecular dynamics, and relaxations with a learned potential, and not DFT (117 atoms): 124 s on one shared H100.", "relaxations with a learned potential, and not DFT (117 atoms): 2 s on one shared H100.", "rev-vdW-DF2 relaxation of a slab in our DFT code, 4 runs (117 atoms): 101 to 269 s each on 16 vCPUs (AMD EPYC, Intel Xeon).", "rev-vdW-DF2 single point on a slab in our DFT code, with a search for lower electronic states, 4 runs (117 to 155 atoms): 110 to 1,369 s each on 16 vCPUs (AMD EPYC, Intel Xeon).", "a search for a fragment's poses with the learned potential PET-MAD (136 atoms): 3,778 s on 16 vCPUs (Intel Xeon).", "a search for a step's saddles with the learned potential PET-MAD, 2 runs (137 to 155 atoms): 4,606 to 8,461 s each on 16 vCPUs (AMD EPYC, Intel Xeon).", "a search for a fragment's poses among spectators with the learned potential PET-MAD (154 atoms): 1,483 s on 16 vCPUs (AMD EPYC).", "rev-vdW-DF2 search for a saddle and its ends in our DFT code, with the learned potential PET-MAD choosing the steps (155 atoms): 13,608 s on 16 vCPUs (Intel Xeon).", "r²SCAN+rVV10 single point on a slab in our DFT code, with a search for lower electronic states, 2 runs (117 to 155 atoms): 476 to 604 s each on 16 vCPUs (AMD EPYC, Intel Xeon).", "optB88-vdW single point on a slab in our DFT code, with a search for lower electronic states, 2 runs (117 to 155 atoms): 108 to 147 s each on 16 vCPUs (AMD EPYC, Intel Xeon).", "RPBE single point on a slab in our DFT code, with a search for lower electronic states, 2 runs (117 to 155 atoms): 70 to 241 s each on 16 vCPUs (AMD EPYC, Intel Xeon).", "rev-vdW-DF2 force constants of an adsorbate by finite differences in our DFT code, 7 runs (155 atoms): 1,461 to 2,504 s each on 16 vCPUs (AMD EPYC, Intel Xeon)."]}